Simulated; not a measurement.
{"formula": "Li2BeF4", "space_group": "R-3", "property": "relaxed structure and ground state", "method": {"name": "r²SCAN0", "program": "dft", "in_general": "The crystal is relaxed with density functional theory in a plane-wave PAW code, using r²SCAN0, a hybrid of r²SCAN with a quarter of exact exchange, with spin. DFT starts from a learned potential's guess (PET-MAD or PET-OMat) where that lies near the starting structure, and from the starting structure too where the guess goes far. A few collinear magnetic orders are tried wherever a moment survives, and the relaxation keeps the starting symmetry unless such an order lowers it. All this is at 0 K, for perfectly ordered crystals, without zero-point energy, spin–orbit coupling, a Hubbard U or long-range dispersion forces. Here r²SCAN relaxes each crystal first and searches its magnetic orders. r²SCAN0 then relaxes it again on a coarser k-mesh, and its energy is corrected to the usual mesh by the change that r²SCAN shows between the two. In HSE06, where we tested it, that leaves an error of about 2 meV per atom in an insulator, and up to 20 in a metal. Where both functionals give a crystal no moments and a gap of over 0.15 eV, and r²SCAN shows that the coarser mesh displaces its structure, that is corrected in the same way."}, "structure": {"cell": {"a": 13.175, "c": 8.801}, "sites": [["Li", "18f", 0.0168, 0.2079, 0.0851], ["Li", "18f", 0.0209, 0.2148, 0.4182], ["Be", "18f", 0.0157, 0.2121, 0.7504], ["F", "18f", 0.0056, 0.3236, 0.7511], ["F", "18f", 0.0762, 0.2047, 0.8963], ["F", "18f", 0.0826, 0.2099, 0.6066], ["F", "18f", 0.1054, 0.2156, 0.252]], "relaxed_in": "r²SCAN0", "starting_structure": "a measured one from the Crystallography Open Database", "before_relaxation": {"space_group": "R-3", "cell": {"a": 13.29, "c": 8.91}, "sites": [["Li", "18f", 0.0163, 0.2073, 0.0849], ["Li", "18f", 0.0215, 0.2154, 0.4184], ["Be", "18f", 0.0155, 0.2117, 0.7507], ["F", "18f", 0.0059, 0.3232, 0.7514], ["F", "18f", 0.075, 0.2035, 0.8959], ["F", "18f", 0.0818, 0.2092, 0.6077], ["F", "18f", 0.1058, 0.2163, 0.2519]]}}, "values": {"volume_Å3_per_atom": 10.5, "density_g_per_cm3": 2.23, "formation_energy_eV_per_atom": -3.419, "band_gap_eV": 11.34, "least_direct_gap_eV": 11.34, "magnetic_order": "none"}, "measured": ["Measured at an unlisted temperature: a = 13.290 Å and c = 8.910 Å (Burns and Gordon, Acta Crystallographica 20, 135, 1966; COD 2310361). The relaxed volume is 2.9% smaller. In the measured cell, the relaxed fractional coordinates put every atom within 0.02 Å of its measured place."], "notes_on_the_results": {"notes": ["Relaxed Li₂BeF₄: space group R-3, 42 atoms in the primitive cell, 10.50 Å³ per atom, 2.23 g/cm³", "Neighbours: Li1 and Li2 have 4 F at 1.83 to 1.87 Å [LiF₄ tetrahedron, angles 104 to 117°]. Be has 4 F (2 at 1.54 and 2 at 1.55 Å) [BeF₄ tetrahedron]. F1, F2, F3 and F4 have 1 Be at 1.54 to 1.55 Å and 2 Li at 1.83 to 1.87 Å. The shortest Li–Be distance is 2.92 Å, Li–Li 2.93 Å and Be–Be 3.93 Å.", "Formation energy: −3.419 eV per atom, from bcc Li (space group Im-3m), hcp Be (space group P6_3/mmc) and F₂ molecules.", "Magnetism: no moments.", "r²SCAN had relaxed the crystal to 10.70 Å³ per atom.", "Band gap (r²SCAN0): 11.34 eV, direct, at Γ. The valence bands are as high at a point near k = (0.02, 0.05, 0.31), to within 0.01 eV. On this structure r²SCAN's gap is 8.67 eV, and direct. Here k is in the reciprocal axes of the conventional cell."]}, "run_times": {"this_calculation": ["The learned potential PET-MAD, first guess at the structure, which DFT may not use (42 atoms): 11 s on 4 vCPUs (AMD EPYC).", "r²SCAN single point, 3 runs (42 atoms): from 6 s to 8 s (both of those: 5×5×5 k-mesh) on 16 vCPUs (AMD EPYC), summing to 22 s.", "r²SCAN single point (42 atoms, 2×2×2 k-mesh): 6 s on 4 vCPUs (AMD EPYC).", "r²SCAN relaxation (42 atoms, 3×3×3 k-mesh, 5 steps): 8 s on 16 vCPUs (AMD EPYC).", "r²SCAN0 relaxation (42 atoms, 2×2×2 k-mesh, 5 steps): 36 s on 16 vCPUs (Intel Xeon).", "r²SCAN single point with band energies, 3 runs (42 atoms, 3×3×3 k-mesh): from 6 s (bands at 19 k-points) to 10 s (bands at 22 k-points) on 16 vCPUs (AMD EPYC), summing to 24 s.", "r²SCAN0 single point with band energies (42 atoms, 3×3×3 k-mesh, bands at 1 k-point): 66 s on 16 vCPUs (Intel Xeon).", "Together these used 43 vCPU-minutes."]}}